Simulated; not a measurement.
{"formula": "KHg2RuBr8", "space_group": "P-1", "property": "effective masses", "method": {"name": "r²SCAN+rVV10 without spin–orbit coupling or phonons, as the bare bands' conductivity masses, averaged over each edge's carriers at 300 K", "program": "The DFT code and BoltzTraP2 26.3.1"}, "notes": ["A carrier's mass is the harmonic mean over directions.", "The distance to the next band is the least at one k-point, among the states within 0.1 eV of the edge.", "A density-of-states mass is that of one band with both spins which would hold as many carriers.", "Spin–orbit coupling on its heavy atoms can change the masses markedly.", "The moments are held in their order, which a real crystal may have lost at 300 K. Another order, even of nearly the same energy, can halve or double a heavy mass.", "Coordinates of k are in the reciprocal axes of the conventional cell.", "The remaining notes are on the crystal's structure and ground state.", "Without a U, the gap in r²SCAN+rVV10 of a compound with moments on an open d shell can be several times too narrow.", "The magnetic orders were compared without spin–orbit coupling, which is strong on Ru, and can change which is lowest.", "r²SCAN+rVV10 can choose the wrong magnetic order, or give one to a crystal that really has none."], "caution": "Some of these results are doubtful; see the notes after them.", "values": {"electron_mass_mₑ": 6.4, "electron_masses_by_direction_mₑ": {"at 13° from the normal to the ab plane": 3.7, "at 20° from [110]": 7.5, "at 18° from [1−10]": 15}, "electron_mass_within_layers_mₑ": 5.8, "electron_density_of_states_mass_mₑ": 2.8, "effective_density_of_conduction_states_at_300_K_per_cm3": 1.2e+20, "conduction_bottom_at": "zone-boundary point k = (0, 0.5, 0.5)", "distance_to_the_next_conduction_band_of_its_spin_eV": 0.78, "distance_to_the_conduction_bottom_of_the_other_spin_eV": 0.82, "hole_mass_mₑ": 2.6, "hole_masses_by_direction_mₑ": {"at 2° from a": 0.99, "at 21° from [011]": 11, "at 4° from [01−1]": 25}, "hole_mass_within_layers_mₑ": 1.9, "hole_density_of_states_mass_mₑ": 3.5, "effective_density_of_valence_states_at_300_K_per_cm3": 1.7e+20, "valence_top_at": "near k = (0.55, 0.32, 0.59)", "distance_to_the_next_valence_band_of_its_spin_eV": 0.35, "distance_to_the_valence_top_of_the_other_spin_eV": 0.28}, "structure": {"cell": {"a": 6.739, "b": 6.659, "c": 8.546, "alpha": 70.07, "beta": 82.57, "gamma": 80.19}, "sites": [["K", "1a", 0, 0, 0], ["Hg", "2i", 0.5041, 0.5753, 0.2265], ["Ru", "1g", 0, 0.5, 0.5], ["Br", "2i", 0.0709, 0.5151, 0.7766], ["Br", "2i", 0.1607, 0.8325, 0.3604], ["Br", "2i", 0.3389, 0.2811, 0.4878], ["Br", "2i", 0.462, 0.8016, 0.9143]], "relaxed_in": "r²SCAN+rVV10", "starting_structure": "a calculated one from the Alexandria database"}, "ground_state": {"method": "r²SCAN+rVV10", "program": "dft", "energy_above_hull_meV_per_atom": 26, "magnetic_order": "ferromagnetic", "kind_of_order_is_decided_in_this_method": false}, "notes_on_the_results": {"notes": ["HSE06 puts the valence top at zone-boundary point k = (0.5, 0.5, 0.5), so the holes' masses may differ from these.", "The gap of these bands, 0.48 eV, is well under HSE06's, 1.78, so their edges may be other states than the real ones, or have other shapes.", "The remaining notes are on the crystal's structure and ground state.", "The crystal's relaxation moved far from the starting structure.", "The magnetic order is undecided, since the lowest states are too close to rank with confidence.", "The gap depends on the order: in r²SCAN+rVV10 and on the same k-points, another state, with opposed spins and no net moment, has a gap that is 0.18 eV wider."], "on_the_method": {"known_error": "We have no test on magnets or on bands as narrow as its electrons', whose masses depend strongly on the functional, and whose real carriers often hop as small polarons."}}, "run_times": {"this_property": ["r²SCAN+rVV10 single point with band energies, 6 runs (12 atoms, 144 k-points, spin-polarised): from 36 s (bands at 1 k-point) to 81 s (bands at 320 k-points) on 16 vCPUs (Intel Xeon), summing to 6.5 min.", "BoltzTraP2, band interpolation and Boltzmann transport (12 atoms, 4 bands, 613 irreducible k-points): 6 s on 4 vCPUs (AMD EPYC).", "Together these used 1.7 vCPU-hours."]}}